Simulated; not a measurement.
{"formula": "LaYGaSn", "space_group": "Amm2", "property": "relaxed structure and formation energy", "method": {"name": "r²SCAN", "program": "dft", "known_error": "On alloys and other crystals with few anions or none in our tests, it missed measured formation enthalpies by 0.05 eV per atom and volumes by 1.5% on average. Its competing phases and elements may have used any of our builds. Put on one zero, their energies agreed within 0.13 meV per atom in nine of ten, but about one magnetic run in fifty ended in another state."}, "notes": ["A learned potential took the relaxation's first steps, and DFT finished it. No distortion of lower symmetry was looked for, except any that an order of spins or orbitals brings, so the crystal may be unstable against one.", "The values with spin–orbit coupling rest on a further run, with no atom moved and the spins started along c. All the others leave it out.", "The hull is built from a list of measured and predicted phases of these elements, in the same method. Most of those were relaxed by a learned potential and then loosely by DFT, which in a few left the potential's cell as it was.", "In our tests the cohesive energies of 22 transition metals missed by 0.4 eV per atom on average, and a compound carries its elements' errors in proportion.", "The states at the Fermi level are averaged over about 0.1 eV.", "Our list of phases has no other structure of this formula, so none was compared.", "r²SCAN puts grey tin, the reference for Sn, about 0.1 eV per atom too far below white tin, the metal (against the real difference in Mehl et al., arXiv:2010.07168). So a metal's formation energy can be about 0.1 eV too high for each Sn atom, as our fit to measured intermetallics also finds, with a wide scatter. That changes its energy above the hull only where elemental Sn is a competing phase."], "caution": "Some of these results are doubtful; see the notes after them.", "structure": {"cell": {"a": 4.236, "b": 4.585, "c": 11.562}, "sites": [["La", "2a", 0, 0, 0], ["Y", "2b", 0.5, 0, 0.2813], ["Ga", "2b", 0.5, 0, 0.5609], ["Sn", "2a", 0, 0, 0.7168]], "relaxed_in": "r²SCAN", "before_relaxation": {"source": "a calculated one from the Alexandria database", "space_group": "Amm2", "cell": {"a": 4.245, "b": 4.603, "c": 11.541}, "sites": [["La", "2a", 0, 0, 0], ["Y", "2b", 0.5, 0, 0.2778], ["Ga", "2b", 0.5, 0, 0.5576], ["Sn", "2a", 0, 0, 0.7178]]}}, "values": {"formation_energy_eV_per_atom": -0.812, "energy_above_hull_meV_per_atom": 69, "cohesive_energy_eV_per_atom": 4.35, "band_gap_eV": 0.0, "states_at_fermi_level_per_eV_per_atom": 0.41, "unenhanced_sommerfeld_coefficient_mJ_per_K2_per_mol_of_atoms": 0.97, "density_g_per_cm3": 6.16, "volume_Å3_per_atom": 28.07, "magnetic_order": "antiferromagnetic", "kind_of_order_is_decided_in_this_method": false, "net_moment_μB_per_formula_unit": 0.0, "formation_energy_with_spin_orbit_eV_per_atom": -0.814, "band_gap_with_spin_orbit_eV": 0.0, "states_at_fermi_level_with_spin_orbit_per_eV_per_atom": 0.42, "dimensions_of_bonding": 3, "is_polar": true, "nearest_neighbours_Å": {"Ga–Sn": 2.78, "La–Ga": 3.2, "Y–Sn": 3.21}, "neighbours": {"La": "4 Ga at 3.20 Å, 3 Sn (1 at 3.27 and 2 at 3.40 Å) and 6 Y (2 at 3.88 and 4 at 4.02 Å)", "Y": "4 Sn at 3.21 Å, 3 Ga (1 at 3.23 and 2 at 3.43 Å) and 6 La (2 at 3.88 and 4 at 4.02 Å)", "Ga": "2 Sn at 2.78 Å (99° apart), 4 La at 3.20 Å and 3 Y (1 at 3.23 and 2 at 3.43 Å)", "Sn": "2 Ga at 2.78 Å (99° apart), 4 Y at 3.21 Å and 3 La (1 at 3.27 and 2 at 3.40 Å)"}, "lowest_mixture_of_other_formulas": [{"formula": "La2Y3Sn4", "space_group": "P2_1/c", "share_of_atoms": 0.409, "formation_energy_eV_per_atom": -0.957, "structure_is_from": "Alexandria"}, {"formula": "YGa", "space_group": "Cmcm", "share_of_atoms": 0.227, "formation_energy_eV_per_atom": -0.764, "structure_is_from": "the Materials Project"}, {"formula": "LaGa2", "space_group": "P6/mmm", "share_of_atoms": 0.204, "formation_energy_eV_per_atom": -0.819, "structure_is_from": "the Materials Project"}, {"formula": "La4Sn3", "space_group": "I-43d", "share_of_atoms": 0.159, "formation_energy_eV_per_atom": -0.931, "structure_is_by_analogy": true}], "energy_above_that_mixture_meV_per_atom": 69}, "notes_on_the_results": {"notes": ["The formation energy is relative to double hcp La, hcp Y (ferromagnetic in r²SCAN, unlike the real metal; the moments lower that metal by about 40 meV per Y atom), α-Ga and grey Sn.", "The magnetic order is undecided, since the lowest states are too close to rank with confidence. Only some starts reach its moments, and DFT often gives such a metal moments that the real one lacks, so this one's may not be real."]}, "run_times": {"relaxation_and_ground_state": ["The learned potential PET-MAD, first guess at the structure, which DFT may not use (4 atoms): 8 s on 4 vCPUs (Intel Xeon).", "r²SCAN single point, 11 runs: from 8 s (4 atoms, 270 k-points, light settings) to 23 s (8 atoms, 144 k-points, spin-polarised, light settings) on 4 vCPUs (AMD EPYC), summing to 2.7 min.", "r²SCAN single point, 2 runs (spin-polarised): 18 s (16 atoms, 96 k-points, light settings) and 29 s (8 atoms, 880 k-points) on 16 vCPUs (AMD EPYC).", "r²SCAN relaxation, 4 runs: from 19 s (8 atoms, 160 k-points, spin-polarised, 5 steps) to 46 s (4 atoms, 1,760 k-points, spin-polarised, 5 steps) on 16 vCPUs (AMD EPYC), summing to 1.9 min.", "r²SCAN relaxation (4 atoms, 320 k-points, 5 steps): 21 s on 4 vCPUs (AMD EPYC).", "r²SCAN single point with band energies (8 atoms, 880 k-points, bands at 186 k-points, spin-polarised): 45 s on 16 vCPUs (AMD EPYC).", "r²SCAN single point with density of states (8 atoms, 96 k-points, 768-point k-mesh for the density of states, spin-polarised): 20 s on 16 vCPUs (AMD EPYC).", "r²SCAN+SOC single point with density of states (8 atoms, 96 k-points, 768-point k-mesh for the density of states): 47 s on 16 vCPUs (AMD EPYC).", "Together these used 85 vCPU-minutes."]}}